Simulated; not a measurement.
{"formula": "LaRh6P4", "space_group": "P-6m2", "property": "electric field gradients and quadrupole couplings", "method": {"name": "r²SCAN", "program": "dft", "known_error": "In our tests on 74 crystals, 83 quadrupole couplings of various elements lay typically 10% from the measured ones, and within 25% four times in five, though small ones can be far off."}, "notes": ["The gradients are for atoms at rest. Vzz is the tensor's principal value of largest size. A coupling is the size of eQVzz/h, for the isotope's tabulated quadrupole moment Q (Stone, IAEA, INDC(NDS)-0833, 2021). A site's number counts its element's sites in the structure's order."], "caution": "Some of these results are doubtful; see the notes after them.", "values": {"sites": {"La": {"Vzz_1e21_V_per_m2": -4.59, "asymmetry": 0.0, "Vzz_axis": "along c", "isotope": "139La", "quadrupole_coupling_size_MHz": 22.8, "highest_NQR_line_MHz": 4.9}, "Rh1": {"Vzz_1e21_V_per_m2": 0.81, "asymmetry": 0.31}, "Rh2": {"Vzz_1e21_V_per_m2": -2.26, "asymmetry": 0.97}, "P1": {"Vzz_1e21_V_per_m2": -0.52, "asymmetry": 0.0}, "P2": {"Vzz_1e21_V_per_m2": 1.84, "asymmetry": 0.83}}}, "structure": {"cell": {"a": 6.98, "c": 3.793}, "sites": [["La", "1a", 0, 0, 0], ["Rh", "3j", 0.5318, 0.4682, 0], ["Rh", "3k", 0.1992, 0.8008, 0.5], ["P", "1c", "1/3", "2/3", 0], ["P", "3k", 0.8072, 0.1928, 0.5]], "relaxed_in": "r²SCAN", "starting_structure": "a calculated one from the Alexandria database"}, "ground_state": {"method": "r²SCAN", "program": "dft", "energy_above_hull_meV_per_atom": 79, "magnetic_order": "none"}, "notes_on_the_results": {"notes": ["At Rh1, Rh2, P1 and P2, a coarser mesh of k-points may change the gradient by up to a quarter, or by 0.04 × 10²¹ V/m² where it is small.", "Where the asymmetry is near 1, Vzz's sign and axis say little."]}, "run_times": {"this_property": ["r²SCAN single point with electric field gradients, 2 runs (11 atoms): 22 s (637 k-points) and 39 s (1,377 k-points) on 4 vCPUs (AMD EPYC)."]}}